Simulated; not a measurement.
{"material": "amorphous SiO₂/largely crystalline HfO₂ with an oxide layer of 50% Gd and 50% Ge", "family": "dipole layers between amorphous silica and largely crystalline hafnia", "design": {"dopant": "Ge", "codopant": "Gd", "share": 50}, "added_cations_1e14_per_cm2": {"Gd": 3.63, "Ge": 3.63}, "method": "Learned potentials made this structure. NEP89 quenched the two films, and PET-MAD relaxed them, and then, with every mass set to 25 u, melted the middle of the stack at 5000 K, held it at 3200 K for 4.5 ps, cooled it to 1400 K in 9 ps and then to 100 K, and relaxed it. r²SCAN in VASP at 420 eV (PAW, Γ point, dipole correction) then relaxed it for up to 12 steps, towards 0.12 eV/Å. Atoms tagged 0 stayed where the potentials put them, and those tagged 2 moved as one body. A threshold shift is the vacuum step of a blank, which is the same stack with a layer of HfO₂, less this stack's. The learned potential is poor for open 4f shells, so it melted Y in place of Gd, and only the DFT relaxation tells the two apart. There Gd is trivalent, with its 4f electrons held in the core, so their levels are left out of the gap. Our DFT code has no PAW file of Eu, Gd or Yb with 4f in the core, so VASP calculated these cells. The undoped ones are our DFT code's.", "check_against_measurements": "This method missed its check: for six elements, differences between mean shifts were 0.32 V off, where 0.25 was allowed and predicting no change gives 0.44. That supports a large change's direction, and not its size. The other quantities are unchecked. Measured with Gd alone, in other stacks: about −0.35 V from a cap of unknown dose, though +0.11 V without the gate's silicon overlayer (Caraveo-Frescas et al., Applied Physics Letters, 2012). No measured shift was compared for Ge.", "limits": "There is no silicon channel, gate metal or fixed charge, and the layer was put at the interface by hand. The potentials have no explicit long-range electrostatics. PET-MAD's energies favour large dipoles more than r²SCAN's do, so it probably exaggerates differences between layers. The slab's free faces can set its gap. The melt's height is fixed by an assumed volume for each oxide, which the added thickness mostly repeats.", "note": "This is one small glass. Its step scatters from glass to glass by 0.6 to 1.2 V, depending on the layer, so only the mean of many is a prediction. A state's shares are of its weight inside VASP's PAW spheres, and another division would give other shares.", "zero_of_the_shifts": "The blank only adds HfO₂ to HfO₂, which should shift nothing, yet its vacuum step lies 0.26 ± 0.05 V from that of the stack with no layer, for an unknown cause. So the zero of these shifts is unsure by about that much, and those from the blank were mostly more negative than the measured ones.", "threshold_shift_of_all_cells_V": {"mean": -0.28, "standard_error": 0.069, "cells": 125, "mean_from_the_stack_with_no_layer": -0.024}, "r2SCAN": {"vacuum_step_hafnia_less_silica_eV": -0.291, "slab_gap_eV": 3.836, "highest_filled_state_shares": {"O": 0.94, "Si": 0.0, "Hf": 0.06, "Ge": 0.0, "Gd": 0.0}, "lowest_empty_state_shares": {"O": 0.38, "Si": 0.04, "Hf": 0.16, "Ge": 0.19, "Gd": 0.24}, "threshold_shift_V": -0.593, "largest_force_left_eV_per_angstrom": 0.374, "dopants": {"Gd": {"effective_coordination_number": 5.72, "oxygen_bond_angstrom": 2.36, "share_of_its_oxygens_on_Si": 0.11, "share_of_its_oxygens_on_Hf": 0.83}, "Ge": {"effective_coordination_number": 4.15, "oxygen_bond_angstrom": 1.773, "share_of_its_oxygens_on_Si": 0.25, "share_of_its_oxygens_on_Hf": 0.69}}, "Si_O_Si_bridges": 44, "oxygens_on_one_Si": 8, "O_O_bonds": 0}, "structure_from_the_learned_potentials": {"cell_angstrom": [10.5, 10.5, 29.0], "elements": "O Si O O O O Si O O O Si O O Si O O Si Si Si O O Si O O O Si Si O Si O O O Si O O Si Si O O Si O Si O Si O O O O Si Si O O Si O O Si O O Si O O O O O O O Si O O O Si O O O Hf O O O O O Hf O O Hf O O Hf O O O Hf O O O Hf O O O Hf O Hf O O O O O O O O O O O Hf O O Hf Hf Hf O O Hf O O Hf Hf Hf Hf Hf Hf Hf O O O Hf Hf Hf O O O O O O Hf O O O O Ge O O O O Ge Gd O Ge Gd Ge O O Gd Gd O O O O", "tags": "0100100010110011011101001011001101001001100010000001001000010111011011111122122211121122122121122121112221121222221121222221212221111111211112121111111111111111111111", "positions_angstrom": [[7.891, 5.193, 6.312], [9.312, 1.962, 10.499], [6.822, 0.282, 8.042], [1.609, 0.13, 7.993], [1.829, 2.084, 10.191], [0.536, 1.276, 5.871], [8.693, 3.921, 6.976], [8.406, 7.182, 8.014], [4.803, 10.376, 9.709], [0.491, 7.145, 7.906], [8.772, 4.74, 10.053], [7.837, 1.81, 9.842], [2.058, 3.404, 5.362], [9.74, 7.282, 8.952], [9.566, 6.143, 10.107], [6.88, 8.889, 10.037], [4.563, 2.6, 8.251], [1.333, 8.735, 13.816], [2.787, 3.385, 10.423], [7.22, 4.903, 10.426], [5.439, 8.671, 7.745], [1.403, 8.378, 10.684], [3.94, 5.146, 5.224], [1.858, 6.798, 5.633], [2.515, 4.753, 9.575], [4.308, 0.776, 5.922], [5.945, 5.687, 11.028], [1.045, 8.219, 12.284], [6.03, 9.64, 8.896], [7.02, 7.79, 5.839], [7.039, 9.544, 12.581], [6.65, 2.374, 13.058], [7.302, 1.797, 8.308], [10.449, 8.47, 9.896], [4.41, 7.724, 5.478], [0.564, 7.515, 6.31], [6.305, 8.556, 11.547], [9.622, 7.086, 5.682], [4.414, 2.258, 5.174], [3.9, 10.028, 11.011], [9.328, 1.15, 11.895], [1.221, 1.483, 8.795], [6.127, 2.892, 8.349], [3.434, 6.524, 5.96], [4.497, 3.714, 14.459], [3.928, 3.719, 7.296], [5.436, 10.142, 5.565], [4.317, 1.161, 7.514], [8.194, 6.815, 6.433], [3.628, 3.622, 5.707], [8.135, 2.38, 7.024], [4.683, 8.731, 11.63], [0.884, 2.815, 6.292], [3.536, 6.479, 7.569], [10.184, 1.331, 9.279], [1.424, 10.497, 6.371], [8.848, 4.271, 8.537], [2.868, 0.084, 5.634], [5.616, 8.594, 6.129], [9.522, 3.549, 10.873], [0.703, 9.109, 6.052], [6.573, 6.993, 11.766], [2.756, 3.759, 12.002], [3.99, 0.693, 12.144], [10.112, 3.799, 6.203], [4.155, 2.785, 9.799], [3.299, 6.15, 9.205], [1.507, 2.741, 7.808], [4.792, 6.046, 9.927], [0.076, 9.358, 14.677], [3.571, 0.533, 13.729], [2.386, 7.264, 9.985], [9.814, 3.084, 16.254], [9.805, 5.598, 15.86], [10.089, 0.545, 22.297], [8.341, 9.929, 22.01], [1.226, 0.67, 18.105], [6.589, 9.607, 23.822], [8.34, 7.205, 21.818], [8.336, 1.956, 21.811], [8.093, 4.414, 16.358], [2.042, 6.364, 17.154], [6.849, 9.388, 17.052], [4.838, 8.459, 23.399], [7.623, 6.436, 17.04], [10.236, 2.481, 19.626], [1.338, 8.461, 23.403], [1.337, 4.682, 22.013], [3.725, 3.315, 19.142], [4.838, 9.93, 22.007], [8.338, 3.206, 23.397], [9.647, 9.678, 17.405], [8.339, 4.68, 22.01], [1.807, 7.409, 14.67], [8.42, 6.309, 19.282], [3.089, 1.914, 23.766], [3.093, 7.165, 23.775], [8.389, 4.366, 18.472], [6.588, 5.794, 22.301], [3.113, 0.786, 20.02], [1.624, 2.587, 19.044], [5.044, 5.521, 17.846], [4.836, 4.682, 22.011], [6.585, 7.166, 23.77], [6.587, 1.914, 23.764], [4.544, 7.424, 15.956], [10.052, 7.221, 18.237], [4.834, 7.206, 21.815], [2.52, 9.237, 16.648], [4.836, 1.956, 21.81], [10.085, 1.913, 23.769], [1.338, 9.931, 22.01], [3.088, 0.545, 22.295], [1.335, 7.208, 21.82], [4.677, 0.904, 17.847], [0.886, 4.468, 16.472], [8.34, 8.458, 23.401], [3.274, 9.904, 18.359], [3.087, 9.607, 23.823], [1.335, 1.958, 21.813], [4.837, 3.206, 23.396], [10.09, 9.605, 23.826], [10.086, 7.163, 23.779], [8.283, 2.642, 19.549], [10.088, 5.796, 22.304], [1.288, 6.477, 19.302], [1.336, 3.209, 23.399], [6.59, 0.543, 22.295], [3.087, 5.797, 22.303], [7.845, 9.927, 18.87], [10.117, 5.866, 20.263], [6.228, 3.263, 19.75], [1.64, 8.679, 19.187], [5.863, 7.572, 17.467], [4.884, 4.988, 19.731], [4.962, 1.715, 19.71], [6.587, 4.355, 23.824], [6.644, 0.544, 20.106], [6.389, 3.132, 16.524], [1.087, 4.544, 18.557], [6.63, 5.806, 20.2], [10.087, 4.354, 23.826], [7.785, 0.796, 13.054], [3.086, 4.355, 23.826], [4.844, 0.567, 14.7], [5.355, 4.756, 12.211], [4.539, 8.486, 18.645], [2.815, 7.591, 16.107], [9.639, 10.155, 19.963], [2.348, 9.722, 10.633], [7.249, 4.746, 14.529], [1.937, 4.431, 14.765], [2.869, 3.452, 13.699], [6.35, 0.899, 16.22], [2.611, 9.732, 13.8], [6.069, 3.932, 13.571], [9.474, 7.676, 16.235], [0.329, 9.769, 18.773], [3.082, 5.86, 20.136], [7.368, 8.037, 19.119], [10.226, 0.874, 16.019], [4.305, 3.717, 16.791], [8.296, 0.758, 14.95], [8.03, 1.354, 18.031], [2.52, 1.774, 14.067], [2.138, 2.855, 17.046]]}, "structure_after_r2SCAN": {"cell_angstrom": [10.5, 10.5, 29.0], "elements": "O Si O O O O Si O O O Si O O Si O O Si Si Si O O Si O O O Si Si O Si O O O Si O O Si Si O O Si O Si O Si O O O O Si Si O O Si O O Si O O Si O O O O O O O Si O O O Si O O O Hf O O O O O Hf O O Hf O O Hf O O O Hf O O O Hf O O O Hf O Hf O O O O O O O O O O O Hf O O Hf Hf Hf O O Hf O O Hf Hf Hf Hf Hf Hf Hf O O O Hf Hf Hf O O O O O O Hf O O O O Ge O O O O Ge Gd O Ge Gd Ge O O Gd Gd O O O O", "tags": "0100100010110011011101001011001101001001100010000001001000010111011011111122122211121122122121122121112221121222221121222221212221111111211112121111111111111111111111", "positions_angstrom": [[7.891, 5.193, 6.312], [9.331, 1.935, 10.472], [6.822, 0.282, 8.042], [1.609, 0.13, 7.993], [1.808, 2.073, 10.193], [0.536, 1.276, 5.871], [8.693, 3.921, 6.976], [8.406, 7.182, 8.014], [4.806, 10.376, 9.717], [0.491, 7.145, 7.906], [8.81, 4.731, 10.053], [7.841, 1.797, 9.84], [2.058, 3.404, 5.362], [9.74, 7.282, 8.952], [9.615, 6.132, 10.101], [6.84, 8.822, 10.029], [4.563, 2.6, 8.251], [1.246, 8.36, 13.704], [2.733, 3.405, 10.372], [7.258, 4.911, 10.381], [5.439, 8.671, 7.745], [1.376, 8.354, 10.588], [3.94, 5.146, 5.224], [1.858, 6.798, 5.633], [2.467, 4.752, 9.502], [4.308, 0.776, 5.922], [5.918, 5.571, 10.976], [0.988, 8.047, 12.122], [6.03, 9.64, 8.896], [7.02, 7.79, 5.839], [6.938, 9.389, 12.58], [6.684, 2.067, 12.847], [7.302, 1.797, 8.308], [10.41, 8.516, 9.827], [4.41, 7.724, 5.478], [0.564, 7.515, 6.31], [6.221, 8.431, 11.514], [9.622, 7.086, 5.682], [4.414, 2.258, 5.174], [3.86, 9.956, 10.97], [9.432, 1.043, 11.806], [1.221, 1.483, 8.795], [6.127, 2.892, 8.349], [3.434, 6.524, 5.96], [4.451, 3.315, 14.15], [3.928, 3.719, 7.296], [5.436, 10.142, 5.565], [4.317, 1.161, 7.514], [8.194, 6.815, 6.433], [3.628, 3.622, 5.707], [8.135, 2.38, 7.024], [4.601, 8.612, 11.527], [0.884, 2.815, 6.292], [3.536, 6.479, 7.569], [10.168, 1.354, 9.207], [1.424, 10.497, 6.371], [8.848, 4.271, 8.537], [2.868, 0.084, 5.634], [5.616, 8.594, 6.129], [9.537, 3.52, 10.868], [0.703, 9.109, 6.052], [6.466, 6.874, 11.783], [2.6, 3.851, 11.927], [3.924, 0.531, 12.174], [10.112, 3.799, 6.203], [4.115, 2.792, 9.788], [3.288, 6.132, 9.17], [1.507, 2.741, 7.808], [4.775, 5.976, 9.881], [-0.078, 8.798, 14.545], [3.278, 0.384, 13.679], [2.378, 7.268, 9.891], [9.558, 2.569, 15.972], [9.648, 5.103, 15.857], [9.839, -0.35, 21.9], [8.092, 9.033, 21.613], [1.039, -0.213, 17.961], [6.34, 8.711, 23.425], [8.09, 6.31, 21.421], [8.087, 1.06, 21.414], [7.913, 3.797, 16.19], [1.743, 5.808, 16.961], [6.806, 8.543, 16.677], [4.588, 7.564, 23.002], [7.429, 5.77, 16.955], [9.991, 1.766, 19.263], [1.088, 7.566, 23.006], [1.088, 3.787, 21.616], [3.494, 2.499, 18.725], [4.588, 9.034, 21.611], [8.088, 2.311, 23.0], [9.403, 9.172, 17.115], [8.089, 3.785, 21.614], [1.822, 6.939, 14.286], [8.121, 5.686, 19.082], [2.84, 1.018, 23.37], [2.843, 6.27, 23.378], [8.155, 3.693, 18.261], [6.339, 4.899, 21.905], [2.925, 0.015, 19.711], [1.373, 1.737, 18.788], [4.796, 4.703, 17.444], [4.586, 3.786, 21.614], [6.335, 6.271, 23.373], [6.338, 1.019, 23.368], [4.359, 6.756, 15.674], [9.814, 6.94, 18.142], [4.585, 6.311, 21.418], [2.303, 8.555, 16.378], [4.586, 1.06, 21.414], [9.835, 1.017, 23.373], [1.088, 9.035, 21.613], [2.838, -0.35, 21.899], [1.085, 6.313, 21.424], [4.502, 0.112, 17.537], [0.657, 3.864, 16.349], [8.09, 7.563, 23.004], [3.042, 9.149, 18.099], [2.837, 8.712, 23.426], [1.085, 1.062, 21.416], [4.587, 2.311, 23.0], [9.84, 8.71, 23.429], [9.836, 6.268, 23.382], [8.041, 1.982, 19.295], [9.838, 4.901, 21.908], [1.128, 5.773, 19.09], [1.087, 2.313, 23.002], [6.34, -0.352, 21.898], [2.837, 4.901, 21.906], [7.694, 9.204, 18.615], [9.88, 5.113, 19.865], [5.988, 2.496, 19.479], [1.551, 7.885, 18.979], [5.635, 6.837, 17.197], [4.636, 4.168, 19.304], [4.758, 0.929, 19.36], [6.338, 3.459, 23.428], [6.348, -0.311, 19.778], [6.276, 2.486, 16.193], [0.989, 3.807, 18.309], [6.359, 5.032, 19.82], [9.838, 3.458, 23.43], [7.888, 0.567, 12.923], [2.836, 3.459, 23.43], [4.391, 0.584, 14.819], [5.346, 4.506, 12.037], [4.317, 7.723, 18.328], [2.624, 6.898, 15.856], [9.464, 9.403, 19.684], [2.306, 9.704, 10.571], [7.168, 4.414, 14.373], [2.115, 4.057, 14.943], [2.769, 3.287, 13.542], [6.311, 0.221, 15.979], [2.368, 9.554, 13.764], [6.035, 3.603, 13.367], [9.045, 7.225, 15.982], [0.081, 8.77, 18.48], [2.869, 5.039, 19.796], [7.049, 7.392, 18.933], [10.347, 0.366, 15.916], [4.066, 2.74, 16.385], [8.285, 0.337, 14.774], [7.689, 0.671, 17.838], [2.194, 1.634, 13.76], [1.567, 1.923, 16.732]]}, "run_times": ["melt and quench of 2 cells with the learned potential PET-MAD, 64 runs (166 atoms): 2,104 to 4,694 s each on 4 vCPUs (AMD EPYC, Intel Xeon).", "r²SCAN relaxation in VASP, 128 runs (166 atoms): 551 to 18,823 s each on 16 vCPUs (AMD EPYC, Intel Xeon).", "HSE06 single point in VASP, 4 runs (166 atoms): 1,430 to 2,333 s each on 16 vCPUs (AMD EPYC, Intel Xeon)."]}